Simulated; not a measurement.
{"formula": "C8H18ClLiN2O4", "space_group": "Fdd2", "property": "lattice thermal conductivity", "of": {"temperature_K": 600}, "method": {"name": "the phonons' Boltzmann equation with three-phonon, four-phonon and isotope scattering, and wave-like tunnelling between branches, on forces from r²SCAN+rVV10", "program": "The DFT code, phono3py 4.13 and FourPhonon 1.3, with our own scripts for the force constants", "known_error": "In our tests near 300 K, some in PBEsol, crystals that were too anharmonic for this method or had imaginary modes came out at 0.3 to 4 times the measured value."}, "notes": ["An element's sites are numbered in the order in which the structure lists them.", "Wavevectors q are in the reciprocal axes of the conventional cell.", "The remaining notes are on the crystal's structure and ground state.", "The gap in r²SCAN+rVV10 is typically 20 to 30% too narrow, by our tests."], "caution": "Some of these results are doubtful; see the notes after them.", "structure": {"cell": {"a": 14.112, "b": 14.493, "c": 12.154}, "sites": [["Li", "8a", 0, 0, 0.0014], ["C", "16b", 0.0198, 0.1938, 0.3844], ["C", "16b", 0.079, 0.2506, 0.0362], ["C", "16b", 0.0931, 0.2317, 0.562], ["C", "16b", 0.1022, 0.1651, 0.1028], ["O", "16b", 0.0542, 0.0936, 0.0908], ["O", "16b", 0.0763, 0.4225, 0.4144], ["N", "16b", 0.0158, 0.2542, 0.4832], ["H", "16b", 0.008, 0.1229, 0.4112], ["H", "16b", 0.0358, 0.2842, 0.8279], ["H", "16b", 0.0297, 0.3224, 0.4576], ["H", "16b", 0.0892, 0.2014, 0.3468], ["H", "16b", 0.0838, 0.1605, 0.5886], ["H", "16b", 0.0823, 0.3134, 0.0856], ["H", "16b", 0.0888, 0.2788, 0.6315], ["H", "16b", 0.0897, 0.4912, 0.7695], ["H", "16b", 0.117, 0.0055, 0.7214], ["Cl", "8a", 0, 0, 0.5668]], "relaxed_in": "r²SCAN+rVV10", "starting_structure": "a measured one from the Crystallography Open Database"}, "values": {"conductivity_W_per_m_K": null}, "ground_state": {"method": "r²SCAN+rVV10", "program": "dft", "energy_above_hull_meV_per_atom": 123, "magnetic_order": "none"}, "notes_on_the_results": {"notes": ["The conductivity isn't settled, since at 600 K the calculated widths of its phonons are on average 55.0% of their frequencies, counting none as over 100%, and we trust this perturbation theory only up to 8%. Without four-phonon scattering, whose calculated rates are unsure once they are so high, the mean width would be 11.3%. The fitted force constants give no imaginary phonon.", "The solution itself came to 5.38 W/(m K), as a mean over directions. That and the figures below may be far off, and count as no values. In our tests, crystals that were too anharmonic mostly came out at 0.4 to 0.9 times their measured conductivities, but CuI at 4 times. The force constants were fitted to the forces in 70 randomly displaced supercells, with Born charges found by perturbation theory with r²SCAN.", "By direction, the solution came to 5.63 W/(m K) along a, 5.34 along b and 5.16 along c.", "The heat capacity is 2.64 MJ/(m³ K). In displacements as large as classical thermal motion's, the cubic forces are 18% of the harmonic ones. The strongest bonds set that figure, which says little of a loosely held atom. Over all the modes, most of which carry little heat, the phonons' widths are on average 55.0% of their frequencies, and would be 11.3% without four-phonon scattering. Four-phonon collisions make 68% of the scattering of those that carry the heat.", "Half of the heat is carried by phonons below 25 cm⁻¹, and nine tenths below 435, in a spectrum that reaches 3165 and whose widest gap runs from 1694 to 2839. Half is carried by free paths of over 0.66 nm, in modes that hold 0.19% of the heat capacity. Half is carried by phonons that are faster than 1.8 km/s, and half by those that live longer than 0.25 ps. These medians follow whichever modes still carry the heat, so more scattering can raise them.", "By frequency, in steps of 100 cm⁻¹ from zero, the shares of the heat are 76, 8, 5, 1, 3 and 3%, with 5% above 600. By branch, counted from the lowest at each wavevector, the first 6 carry 41, 18, 2, 7, 1 and 1%, and the other 198 together 30%.", "These are the 8 modes with the largest shares of the heat on this mesh of 180 wavevectors, each with its number of equivalent wavevectors, its frequency, speed and lifetime, and their joint share: branch 1 at q = (1/3, 0, 1/5), ×4, 16 cm⁻¹, 3.1 km/s, 0.79 ps, 12.1%; branch 1 at q = (1/3, 0, 0), ×2, 19 cm⁻¹, 2.3 km/s, 0.80 ps, 4.4%; branch 2 at q = (0, 0, 1/5), ×2, 17 cm⁻¹, 2.9 km/s, 0.81 ps, 4.0%; branch 1 at q = (1/3, 1/3, 1/5), ×8, 21 cm⁻¹, 2.0 km/s, 0.34 ps, 4.0%; branch 1 at q = (0, 0, 1/5), ×2, 10 cm⁻¹, 1.8 km/s, 2.1 ps, 4.0%; branch 2 at q = (1/3, 0, 0), ×2, 25 cm⁻¹, 2.5 km/s, 0.57 ps, 3.8%; branch 4 at q = (0, 1/3, 0), ×2, 36 cm⁻¹, 4.1 km/s, 0.22 ps, 3.6%; branch 1 at q = (1/3, 1/3, 0), ×4, 24 cm⁻¹, 1.8 km/s, 0.70 ps, 3.6%. The modes nearest Γ also stand for the longer waves that the mesh misses, so their shares, and those of the lowest frequencies, depend on the mesh. The four-phonon rates are sampled at random, so the lifetime and share of a mode that is scattered mostly that way can be far off.", "It would be 1% higher without four-phonon scattering, the same with one isotope of each element, and the same by relaxation times. Tunnelling between modes gives 100% of it, or 5.4 W/(m K), which is left out of the shares of the heat above. In grains of 100 nm, whose walls scatter every phonon, it is 5.38 W/(m K), or 100% as much. That includes 5.4 W/(m K) of tunnelling, which was calculated again with the walls' scattering added to the modes' widths. Of the heat in those grains, tunnelling aside, half is carried below 25 cm⁻¹ and nine tenths below 437, and the lowest three branches carry 60%. With tunnelling, the conductivity within such a grain is 5.63 W/(m K) along a, 5.34 along b and 5.16 along c. Tunnelling isn't calculated again for the mean values without four-phonon scattering and with one isotope of each element, but is held at 5.4 W/(m K).", "By the fitted force constants, the lowest optical mode at Γ is 31 cm⁻¹, with 60% of its kinetic energy on O (31% on O2 and 29% on O1) and 31% on C (15% on C4); and the lowest mode of the waves that double the cell, at q = (1/2, 1/2, 1/2), is 32 cm⁻¹, with 36% of its kinetic energy on C (11% on C4), 32% on O (20% on O2 and 12% on O1) and 11% on Cl. Under 40 cm⁻¹ the fit can be off by tens of cm⁻¹, and can hide a weak instability. A mode can be low because its atoms are heavy, so these shares needn't show which atom is held most loosely.", "At 600 K its phonons are strongly damped. Heat then also shifts their frequencies, which is left out, and can change the value by a third or more. The widths and the four-phonon share may be too high, and the conductivity too low, since the crystal has stiff bonds, with phonons up to 3165 cm⁻¹, and where such bonds swing, as in a molecular ion, this method can overstate four-phonon scattering. Hydrogen's zero-point motion is large, and its effect on the force constants is left out. In our test, r²SCAN gave LiH 1.5 times its measured conductivity, and NaH 3 times a pressed pellet's.", "In its harmonic spectrum, by frozen waves, a mode at Γ or on the zone's boundary is too soft, beside the calculation's noise, to be sure of its frequency or that it's real."]}, "run_times": {"this_property": ["Drawing of randomly displaced supercells: 11 s on 4 vCPUs (AMD EPYC).", "r²SCAN+rVV10 single point, 74 runs: from 12 s (272 atoms, 2 k-points) to 77 s (340 atoms, 4 k-points) on 16 vCPUs (Intel Xeon), summing to 37 min.", "r²SCAN DFPT permittivity and Born charges with their ground state (68 atoms, 16 k-points, further k-points of its own for the field's response): 26 s on 16 vCPUs (Intel Xeon).", "phono3py and FourPhonon, phonon Boltzmann transport with three-phonon scattering and randomly sampled four-phonon processes, after a fit of force constants to given forces (68 atoms, 180 three-phonon q-points): 62 min on 32 vCPUs (AMD EPYC).", "Together these used 43 vCPU-hours."]}}